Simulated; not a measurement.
{"title": "Diffusion of Mo through CoSi₂, by Co vacancies", "series": ["Guests in CoSi₂, on the Co site", "Mo in silicides, on a metal's site"], "method": "Plane-wave PAW DFT in our DFT code, in a neutral periodic cell of the ideal crystal, of fixed size, at 0 K, with no zero-point energy or spin–orbit coupling. The learned potential PET-OMat-S 1.0 proposed starting structures, and gives none of the values. r²SCAN relaxed them with quicker settings: a 2×2×2 k-mesh, a smearing of 0.2 eV, coarser grids, larger cores for a host's late metals, and plane waves that fade out around 390 eV. r²SCAN's energies are single points at those structures, on a 5×5×5 mesh (interpolated from a coarser one) with that cutoff at 510 eV and a search for lower electronic and magnetic states, and are extrapolated from a smearing of 0.1 eV to none. PBEsol, RPBE and optB86b-vdW gave single points on the coarse mesh, with spin only where r²SCAN has moments and with those structures stretched to each one's own lattice, and take r²SCAN's correction for the mesh.", "search": "The potential found 23 forms and tried 119 paths between them. r²SCAN then made 19 relaxations, screened the saddles that could matter by single points, and made 10 climbing-image elastic bands, from bent starts. No saddle's vibrations were calculated. The search allows one vacancy, within 6.8 Å of the guest, and at most one host atom on a wrong site, so it leaves out clusters of vacancies. This is diffusion through the perfect lattice, while in a real film grain boundaries are often much faster.", "definitions": "The migration barrier is the highest saddle of the lowest path found on which the guest can travel without end, over the defect's lowest form. The pair has to travel as a whole, so the vacancy must also get round the guest, or leave it and come back. A binding energy is positive where the two attract. The activation energies are the highest saddle over the lone guest on its site, with and without the cost of making the vacancy, and hold at low temperature while few guests are paired. But where a vacancy costs less than the binding energy, most guests on these sites are paired in equilibrium, so the one with equilibrium vacancies counts from the pair, and equals the migration barrier. Clusters aren't allowed for. A guest that prefers another sort of site has to pay that difference too. A removed host atom goes to a reservoir at either of two limits. Each is where the host meets that pure element (hexagonal close-packed Co; diamond-cubic Si) or, if that comes first, where the other element's vacancies cost nothing. Each method has its own limits, which are named as in r²SCAN. These are outer bounds, which ignore antisites, the host's other compounds and any that the guest would form. A relaxation volume is by how much the defect would swell a free crystal, and directions are on the conventional cell's three axes.", "known_errors": "Against measurements, the main method's activation energies with equilibrium vacancies, taken at a pure element's chemical potential or midway between the two and not at these records' narrower limits, were 51% off on average (2.25 eV, and at worst 101% too high, for Mo in MoSi₂) for 10 cases in TiC, ZrC, NbC, NiAl, MoSi₂, TiSi₂, CoSi₂ and TiN, and 9 were too high. That misses our mark for the values. The other functionals erred alike. The cell's size and the search's limits explain a part. The rest, which wasn't tested, is probably that real samples are off stoichiometry, and diffuse by clusters of defects or along boundaries. So diffusion in a real film may be many decades faster. The barrier wasn't checked apart from the other terms. In tests, a final mesh 1.6 times as dense moved 9 barriers by 0.01 eV on average (0.4% of their size, and 0.03 eV at most), and 21 vacancies' formation energies by 0.03 eV on average (1.4% of their size, and 0.13 eV at most). Cells of twice the size moved 14 barriers by 0.09 eV on average (3.0% of their size, and 0.39 eV at most), and 12 vacancies' formation energies by 0.07 eV on average (2.3% of their size, and 0.29 eV at most). VASP in our DFT code's place moved 7 barriers by 0.01 eV on average (0.3% of their size, and 0.02 eV at most), and 4 vacancies' formation energies by 0.01 eV on average (0.3% of their size, and 0.02 eV at most). The search can miss a lower path or form. Of 53 routes that a test searched again, twice as hard and with other potentials, 4 ended with a saddle or a resting form over 0.1 eV lower, and 2 with one that much higher, by up to 23% of the barrier. Binding energies are less sure in proportion. The denser mesh moved 7 of them by 0.03 eV on average (9% of their size, and 0.06 eV at most), and the larger cells moved 10 by 0.04 eV (10%, and 0.14 eV at most).", "doubts": ["Some of these results are doubtful; see the notes after them."], "host": {"name": "CoSi₂", "structure": "fluorite", "space_group": "Fm-3m (225)", "r²SCAN lattice constants, Å": [5.316, 5.316, 5.316], "r²SCAN bulk modulus, GPa": 197, "supercell": "192 sites, at least 15.04 Å from their images", "formation energy, eV per atom": {"r²SCAN": -0.41, "PBEsol": -0.58, "RPBE": -0.41, "optB86b-vdW": -0.45}, "r²SCAN mean Bader charges, e": {"Co": -1.16, "Si": 0.58}, "r²SCAN chemical potentials, in eV from the pure elements'": {"Co-rich": {"Co": 0.0, "Si": -0.62}, "Si-rich": {"Co": -1.23, "Si": 0.0}}}, "values": {"migration barrier, eV": {"r²SCAN": 2.41, "PBEsol": 2.44, "RPBE": 2.24, "optB86b-vdW": 2.33}, "vacancy's formation energy, eV": {"against pure Co": {"r²SCAN": 2.06, "PBEsol": 2.29, "RPBE": 2.05, "optB86b-vdW": 2.11}, "Co-rich": {"r²SCAN": 2.06, "PBEsol": 2.29, "RPBE": 2.05, "optB86b-vdW": 2.11}, "Si-rich": {"r²SCAN": 0.83, "PBEsol": 0.55, "RPBE": 0.81, "optB86b-vdW": 0.77}}, "activation energy with equilibrium vacancies, eV": {"Co-rich": {"PBEsol": 3.79, "RPBE": 3.48, "optB86b-vdW": 3.59}, "Si-rich": {"PBEsol": 2.44, "RPBE": 2.24, "optB86b-vdW": 2.33}}, "the path's highest hop that moves the guest": {"in which": "the guest moves 1.84 Å", "its top over the lowest pair, eV": {"r²SCAN": 1.28, "PBEsol": 1.28, "RPBE": 1.16, "optB86b-vdW": 1.21}}, "directions": "That barrier is for travel in all three dimensions."}, "rates": {"about": "Each is log₁₀ of a rate in s⁻¹, as ν exp(−E/kT) with that functional's energy. ν is 5.3 THz, the frequency in a sine-shaped well of the limiting hop's r²SCAN height, length and mass. That leaves out the entropy and the number of equivalent hops, which can add two or more decades, and an error of 0.1 eV is 0.75 decades at 400 °C.", "one pair's passages over the highest saddle": {"100 °C": {"r²SCAN": -19.8, "PBEsol": -20.2, "RPBE": -17.5, "optB86b-vdW": -18.7}, "400 °C": {"r²SCAN": -5.3, "PBEsol": -5.5, "RPBE": -4.0, "optB86b-vdW": -4.7}, "800 °C": {"r²SCAN": 1.4, "PBEsol": 1.3, "RPBE": 2.2, "optB86b-vdW": 1.8}}}, "the lowest form, in r²SCAN": {"form": "The guest lies off the sites, 2.22 Å from the nearest. Empty sites: Co (2.5 Å from the guest), Co (4.5 Å from the guest).", "guest's nearest atoms' distances, Å": {"Si": [2.41, 2.41, 2.49, 2.51, 2.51, 2.53, 2.55], "Co": [2.65, 2.65, 2.7, 2.7, 2.7]}, "guest's Bader charge, e": 0.18, "guest's Bader volume, Å³": 13.3, "guest's moment, μB": 0.0, "relaxation volume, Å³": 6.6, "atoms around the guest (x y z from it, Å)": "Si 1.49 -1.42 1.25; Si -1.42 1.49 1.25; Si 1.47 1.47 1.23; Si -1.40 -1.40 -1.51; Si -1.41 1.43 -1.50; Si 1.43 -1.41 -1.50; Si 1.44 1.44 -1.50; Si -1.51 -1.51 1.40; Co -0.01 -2.65 -0.07; Co -2.65 -0.01 -0.07; Co 0.02 2.70 -0.13; Co 2.70 0.02 -0.13; Co 0.02 0.02 -2.70"}, "the highest saddle, in r²SCAN": {"on a hop in which": "an atom of Co moves 2.65 Å", "that atom's nearest atoms' distances, Å": {"Si": [2.12, 2.16, 2.19, 2.21], "Co": [2.73, 2.75]}, "guest's nearest atoms' distances, Å": {"Si": [2.39, 2.41, 2.43, 2.48, 2.52, 2.54, 2.55, 2.58], "Co": [2.69, 2.72, 2.74, 2.77, 2.86]}, "guest's Bader charge, e": 0.2, "guest's Bader volume, Å³": 13.7, "guest's moment, μB": 0.02, "relaxation volume, Å³": 13.1, "atoms around the guest (x y z from it, Å)": "Si -1.46 1.67 0.91; Si 1.52 -1.45 1.17; Si 1.51 1.51 1.15; Si -1.30 -1.43 -1.56; Si -1.26 1.48 -1.60; Si 1.46 -1.41 -1.54; Si -1.53 -1.66 1.20; Si 1.48 1.43 -1.56; Co 0.05 -2.69 -0.14; Co 2.71 0.02 -0.18; Co 0.05 0.01 -2.74; Co 0.11 2.76 -0.22; Co -1.41 0.13 2.48"}, "path": {"about": "Energies here are r²SCAN's with the quicker settings, over form A, which is the lowest with the final ones. These hops can be repeated without end, and each round advances the guest by 1.88 Å along [1 0 1] on average.", "forms": {"A": {"energy, eV": 0.0, "form": "The guest lies off the sites, 2.22 Å from the nearest. Empty sites: Co (2.5 Å from the guest), Co (4.5 Å from the guest)."}, "B": {"energy, eV": 1.61, "form": "The guest lies off the sites, 2.25 Å from the nearest. Empty or shared sites: Co (2.6 Å from the guest), Co (2.6 Å from the guest), Co (4.6 Å from the guest). An atom of Co (3.8 Å from the guest) lies off the sites, 2.29 Å from an atom of Si."}, "C": {"energy, eV": 0.3, "form": "The guest lies off the sites, 0.72 Å from the nearest. Empty sites: Co (0.7 Å from the guest), Co (3.7 Å from the guest)."}, "D": {"energy, eV": 0.51, "form": "The guest is on a site of Co, 0.54 Å from its centre. Empty or shared sites: Si (1.9 Å from the guest), Si (1.9 Å from the guest), Co (3.2 Å from the guest). An atom of Si (2.4 Å from the guest) lies off the sites, 2.27 Å from an atom of Co. An atom of Si (2.4 Å from the guest) lies off the sites, 2.28 Å from an atom of Co."}, "E": {"energy, eV": 0.74, "form": "The guest is on a site of Si, 0.51 Å from its centre. Empty or shared site: Co (1.8 Å from the guest). An atom of Si (2.5 Å from the guest) stands on a site of Co."}}, "hops": [{"from": "A", "to": "B", "in which": "an atom of Co moves 2.65 Å", "top, eV": 2.43}, {"from": "B", "to": "A", "in which": "an atom of Co moves 2.65 Å", "top, eV": 2.43}, {"from": "A", "to": "C", "in which": "the guest moves 1.84 Å", "top, eV": 1.29}, {"from": "C", "to": "D", "in which": "the guest moves 0.8 Å and an atom of Si moves 0.77 Å", "top, eV": 0.55}, {"from": "D", "to": "C", "in which": "the guest moves 0.8 Å and an atom of Si moves 0.77 Å", "top, eV": 0.55}, {"from": "C", "to": "E", "in which": "an atom of Si moves 1.62 Å and the guest moves 1.35 Å", "top, eV": 0.79}, {"from": "E", "to": "E", "in which": "an atom of Si moves 2.25 Å and an atom of Si moves 2.25 Å", "top, eV": 1.84}, {"from": "E", "to": "C", "in which": "an atom of Si moves 1.62 Å and the guest moves 1.35 Å", "top, eV": 0.79}, {"from": "C", "to": "A", "in which": "the guest moves 1.84 Å", "top, eV": 1.29}]}, "notes_on_the_results": {"doubts": ["The final run for the highest saddle fell 0.04 eV into another electronic or magnetic state, and the atoms weren't relaxed again.", "A host atom's hop limits the path, and atoms can take wrong sites well under its top. Cycles with two host atoms on wrong sites weren't tried, so the barrier is an upper bound."]}, "run_times": ["r²SCAN relaxation of the perfect supercell, in our DFT code (192 atoms): 121 s on 16 vCPUs (AMD EPYC).", "r²SCAN single points at the full cutoff, on the fine mesh with a search for lower electronic states, and on the coarse mesh, in our DFT code, 8 runs (191 to 192 atoms): 898 to 2,195 s each on 32 vCPUs (AMD EPYC, Intel Xeon).", "single points in PBEsol, RPBE, optB86b-vdW, in our DFT code, 3 runs (191 to 192 atoms): 211 to 454 s each on 8 vCPUs (AMD EPYC).", "relaxations of a reference crystal or molecule in each functional, in our DFT code, 8 runs (1 to 8 atoms): 6 to 29 s each on 8 vCPUs (AMD EPYC).", "a search for forms and paths with the learned potential PET-OMat-S 1.0, which only proposes structures (191 atoms): 2,952 s on 8 vCPUs (AMD EPYC).", "a stretch of the search for the lowest path, which is many r²SCAN relaxations and elastic bands, in our DFT code, 3 runs (191 atoms): 1,178 to 3,581 s each on 16 vCPUs (AMD EPYC, Intel Xeon).", "single points in PBEsol, RPBE, optB86b-vdW, in our DFT code (191 atoms): 4,351 s on 16 vCPUs (AMD EPYC).", "a search for single sites' forms with the learned potential PET-OMat-S 1.0, which only proposes structures, 2 runs (191 to 192 atoms): 257 to 901 s each on 4 vCPUs (AMD EPYC).", "r²SCAN relaxations of one site, in our DFT code, 2 runs (191 to 192 atoms): 93 to 250 s each on 8 vCPUs (AMD EPYC)."]}